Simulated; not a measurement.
{"formula": "Ca2TiReO6", "space_group": "P2_1/m", "property": "refractive index and optical absorption", "method": {"name": "r²SCAN+U by independent particles, moved to HSE06's gap, without excitons, local fields, phonons or spin–orbit coupling", "program": "dft", "known_error": "We have no test on magnets, and in our tests on 54 other crystals with direct gaps over 1.2 eV, it missed the refractive index measured below the gap by 3% on average."}, "notes": ["In a magnet one shift for all transitions is crude, and those within an ion's own shell, which colour many such crystals, are missing. If p, d or f levels of Re form a band edge, spin–orbit coupling mixes them, which can brighten a weak or forbidden transition, though not one that parity forbids.", "Spin–orbit coupling, which is left out, may change the gap and this spectrum.", "The onsets share the error of HSE06's gap. In our one test on a magnet of a 4d or 5d metal HSE06's gap was about 2 eV wider than the measured one, and in 44 magnetic insulators of 3d metals it missed by 0.7 eV on average.", "The remaining notes are on the crystal's structure and ground state.", "With spin–orbit coupling a gap in r²SCAN+U is usually too narrow, so it needn't be nearer the real one than the gap without.", "The magnetic orders were compared without spin–orbit coupling, which is strong on Re, and can change which is lowest.", "r²SCAN+U can choose the wrong magnetic order, or give one to a crystal that really has none."], "caution": "Some of these results are doubtful; see the notes after them.", "structure": {"cell": {"a": 5.397, "b": 7.688, "c": 5.521, "beta": 89.99}, "sites": [["Ca", "2e", 0.0119, 0.25, 0.5499], ["Ca", "2e", 0.4916, 0.25, 0.0454], ["Ti", "2a", 0, 0, 0], ["Re", "2d", 0.5, 0, 0.5], ["O", "2e", 0.5814, 0.25, 0.4796], ["O", "2e", 0.9192, 0.25, 0.9769], ["O", "4f", 0.2011, 0.0429, 0.291], ["O", "4f", 0.2929, 0.0422, 0.7966]], "relaxed_in": "r²SCAN+U (U = 1.4 eV on Ti)", "starting_structure": "a calculated one from the Open Quantum Materials Database"}, "values": {"refractive_index_at_long_wavelengths": 2.58, "electronic_permittivity": 6.66, "refractive_index_at_589_nm": 3.14, "refractive_index_at_589_nm_by_polarisation": {"at 6° from a": 3.0, "nearly perpendicular to the ab plane": 3.12, "along b": 3.3}, "birefringence_at_long_wavelengths": 0.136, "birefringence_at_589_nm": 0.298, "abbe_number": null, "onset_of_direct_absorption_at_1_per_μm_eV": 2.46, "onset_above_band_gap_eV": 0.24, "onset_of_direct_absorption_at_10_per_μm_eV": 2.53, "direct_absorption_at_589_nm_per_μm": 0, "efficiency_of_an_ideal_solar_cell_0.5_μm_thick_by_direct_absorption_percent": 12.0}, "ground_state": {"method": "r²SCAN+U", "program": "dft", "energy_above_hull_meV_per_atom": 17, "magnetic_order": "antiferromagnetic"}, "notes_on_the_results": {"notes": ["Every transition is moved up by 1.02 eV, which makes the least direct gap 2.42 eV, as in HSE06. The band gap in HSE06 is 2.22 eV, and without phonons nothing is absorbed between the two.", "The transition across r²SCAN+U's least direct gap is weak: its Kane energy 2|p|²/m is 0.11 eV, as a mean over polarisations. Several states lie at each end, and the Kane energy is summed over those at one end. The first transition at that point whose mean Kane energy is 1 eV or more lies 0.10 eV higher.", "The polarisations' onsets lie close together: their spread, from where one reaches 1 per μm to where all do, is 0.02 eV.", "Up to 9 eV, the mean ε₂, smoothed by 0.1 eV, has peaks of 19 at 2.8 eV, 7.2 at 6.1 eV and 4.0 at 7.5 eV.", "The mean index rises by 1.9775 from 656 to 486 nm, for an Abbe number of 1.1, which doesn't count, since the crystal absorbs at or near those wavelengths.", "Sunlight (AM1.5G) offers 10.4 mA/cm² above the band gap of 2.22 eV, of which a film 500 nm thick on a mirror, with no reflection at its front, absorbs 6.9 by direct transitions. With only the radiative loss of a perfect absorber with that gap, a film's efficiency would be 12.0%.", "HSE06 can hold up moments and open a false gap in a compound of a 4d or 5d metal that is really a metal, as many ruthenates and molybdates are.", "The remaining notes are on the crystal's structure and ground state.", "The ground state's band edges weren't searched for again with spin–orbit coupling, so its gap with that may be too wide.", "The crystal has moments on Re, which has no U, and in our tests on such compounds the gap in r²SCAN+U was typically a third of HSE06's."]}, "run_times": {"this_property": ["HSE06 single point with band energies (40 atoms, 3×3×3 k-mesh, bands at 7 k-points, spin-polarised): 91 s on 32 vCPUs (Intel Xeon).", "r²SCAN+U single point with independent-particle optics (40 atoms, 90 k-points, 351 bands, k·p interpolation between the k-points, spin-polarised): 6.7 min on 16 vCPUs (Intel Xeon).", "r²SCAN+U single point with independent-particle optics (40 atoms, 90 k-points, 1 k-point for the optics, 130 empty bands, spin-polarised): 1.7 min on 16 vCPUs (Intel Xeon).", "Together these used 3.0 vCPU-hours."]}}